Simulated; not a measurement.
{"formula": "Cs2TiSb2", "space_group": "Ibam", "property": "relaxed structure and formation energy", "method": {"name": "r²SCAN+rVV10", "program": "dft"}, "notes": ["A learned potential took the relaxation's first steps, and DFT finished it. No distortion of lower symmetry was looked for, except any that an order of spins or orbitals brings, so the crystal may be unstable against one.", "The values with spin–orbit coupling rest on a further run, with no atom moved. All the others leave it out.", "The hull is built from a list of measured and predicted phases of these elements, in the same method. Most of those were relaxed by a learned potential and then loosely by DFT, which in a few left the potential's cell as it was.", "In our tests the cohesive energies of 22 transition metals missed by 0.4 eV per atom on average, and a compound carries its elements' errors in proportion.", "Our list of phases has no other structure of this formula, so none was compared."], "caution": "Some of these results are doubtful; see the notes after them.", "values": {"formation_energy_eV_per_atom": -0.61, "energy_above_hull_meV_per_atom": 1, "cohesive_energy_eV_per_atom": 3.02, "band_gap_eV": 0.35, "gap_is_direct": true, "least_direct_gap_eV": 0.35, "density_g_per_cm3": 4.23, "volume_Å3_per_atom": 43.71, "magnetic_order": "none", "formation_energy_with_spin_orbit_eV_per_atom": -0.613, "band_gap_with_spin_orbit_eV": 0.33, "least_direct_gap_with_spin_orbit_eV": 0.33, "dimensions_of_bonding": 3, "is_polar": false, "nearest_neighbours_Å": {"Ti–Sb": 2.69, "Cs–Sb": 3.89}, "neighbours": {"Cs": "6 Sb at 3.89 to 4.28 Å, 2 Ti at 4.04 Å and 2 Cs at 4.30 Å", "Ti": "4 Sb at 2.69 Å, 2 Ti at 3.52 Å and 4 Cs at 4.04 Å", "Sb": "2 Ti at 2.69 Å (82° apart), 6 Cs at 3.89 to 4.28 Å and 1 Sb at 4.05 Å"}, "lowest_mixture_of_other_formulas": [{"formula": "Cs5Sb4", "space_group": "C2/m", "share_of_atoms": 0.36, "formation_energy_eV_per_atom": -0.626, "structure_is_by_analogy": true}, {"formula": "Ti10Sb7", "space_group": "P-31m", "share_of_atoms": 0.34, "formation_energy_eV_per_atom": -0.593, "structure_is_by_analogy": true}, {"formula": "Cs2Sb", "space_group": "Pnma", "share_of_atoms": 0.3, "formation_energy_eV_per_atom": -0.616, "structure_is_from": "the Materials Project"}], "energy_above_that_mixture_meV_per_atom": 1}, "structure": {"cell": {"a": 8.076, "b": 15.358, "c": 7.048}, "sites": [["Cs", "8j", 0.1522, 0.3492, 0], ["Ti", "4a", 0, 0, 0.25], ["Sb", "8j", 0.1717, 0.0962, 0]], "relaxed_in": "r²SCAN+rVV10", "before_relaxation": {"source": "a guess, made by putting other elements into a known structure and scaling its cell", "space_group": "Ibam", "cell": {"a": 8.293, "b": 15.347, "c": 7.018}, "sites": [["Cs", "8j", 0.1524, 0.3478, 0], ["Ti", "4a", 0, 0, 0.25], ["Sb", "8j", 0.1644, 0.0911, 0]]}}, "notes_on_the_results": {"notes": ["With a gap as narrow as this crystal's, r²SCAN+rVV10 can put the wrong valley lowest, as it does in Ge.", "The formation energy is relative to bcc Cs, ω-Ti (lower in r²SCAN+rVV10 than its usual form) and rhombohedral Sb.", "No moments survive from a start with parallel spins.", "The band gap is direct, at the zone-boundary point k = (0, 1, 0). Here k is in the reciprocal axes of the conventional cell.", "Spin–orbit coupling changes the gap by at most a third, and on average narrows the direct gaps by under a third of the least one, so the bands are taken not to be inverted by it.", "In r²SCAN+rVV10, a gap as narrow as this crystal's is often half the real one, or less."], "on_the_method": {"known_error": "On compounds with a large volume per atom in our tests, it missed measured formation enthalpies by 0.06 eV per atom and volumes by 1.7% on average. Its competing phases and elements may have used any of our builds. Put on one zero, their energies agreed within 0.13 meV per atom in nine of ten, but about one magnetic run in fifty ended in another state."}}, "run_times": {"relaxation_and_ground_state": ["The learned potential PET-MAD, first guess at the structure, which DFT may not use (10 atoms): 15 s on 4 vCPUs (Intel Xeon).", "r²SCAN+rVV10 single point, 5 runs (10 atoms): from 14 s (32 k-points, light settings) to 48 s (32 k-points, spin-polarised, light settings) on 4 vCPUs (Intel Xeon), summing to 2.3 min.", "r²SCAN+rVV10 relaxation, 2 runs (10 atoms): 5 s (96 k-points, 3 steps) and 14 s (48 k-points, 6 steps) on 16 vCPUs.", "r²SCAN+rVV10 single point with band energies (10 atoms, 48 k-points, bands at 54 k-points): 5 s on 16 vCPUs (AMD EPYC).", "r²SCAN+rVV10 single point with band energies, 2 runs (10 atoms, 48 k-points): 22 s (bands at 4 k-points) and 42 s (bands at 10 k-points) on 4 vCPUs (Intel Xeon).", "r²SCAN+rVV10+SOC single point with band energies, 2 runs (10 atoms, 32 k-points): 24 s (bands at 10 k-points) and 69 s (with a search for the band edges over many further k-points) on 16 vCPUs (Intel Xeon).", "Together these used 46 vCPU-minutes."]}}